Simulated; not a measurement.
{"formula": "Cu2GeS3", "space_group": "Cc", "property": "the elastic constants, and the bulk, shear and Young's moduli, in a hybrid", "method": {"name": "small strains in a hybrid, starting from the crystal as relaxed in r²SCAN0", "program": "dft", "run_in": "r²SCAN0", "as_run": ["The DFT code strained the relaxed crystal in r²SCAN0. Its stresses are corrected for a coarse k-mesh by runs of r²SCAN."], "in_general": "The crystal is strained slightly along each independent direction, in the hybrid that relaxed it and its own magnetic order. Each cell's atoms are relaxed on a coarse k-mesh, and r²SCAN's change of stress on a fine one corrects for that, except in a magnetic or correlated insulator, or where a strain nearly closes r²SCAN's gap. The moduli are Hill's means at 0 K. The DFT code relaxes the crystal and each strained cell's atoms, and gives the stresses. Our own scripts combine them and fit the constants."}, "notes": ["The DFT code strained the relaxed crystal in r²SCAN0. Its stresses are corrected for a coarse k-mesh by runs of r²SCAN."], "structure": {"cell": {"a": 6.426, "b": 11.275, "c": 6.405, "beta": 108.43}, "sites": [["Cu", "4a", 0, 0.0872, 0], ["Cu", "4a", 0.0054, 0.2519, 0.4985], ["Ge", "4a", 0.0237, 0.4142, 0.02], ["S", "4a", 0.3859, 0.0788, 0.1399], ["S", "4a", 0.3831, 0.2422, 0.6224], ["S", "4a", 0.38, 0.4164, 0.1204]], "relaxed_in": "r²SCAN0", "starting_structure": "a calculated one from the Materials Project"}, "values": {"bulk_modulus_in_GPa": 79, "shear_modulus_in_GPa": 37, "Young's_modulus_in_GPa": 95}, "notes_on_the_results": {"notes": ["Elastic constants in GPa (atoms relaxed under strains of about 1%, x along a and y in the plane of a and b): C₁₁ = 138, C₁₂ = 52.6, C₁₃ = 44.6, C₂₂ = 142, C₂₃ = 46.4, C₃₃ = 144, C₄₄ = 32.3, C₅₅ = 30.7, C₆₆ = 40.5, C₁₅ = 12.2, C₂₅ = −14.6, C₃₅ = −2.0, C₄₆ = −12.8.", "A polycrystal, by Hill's mean: bulk modulus 79.0 GPa, shear modulus 36.6 GPa, Young's modulus 95.2 GPa, Poisson's ratio 0.30.", "Held at the hybrid's lattice and not its own, and with its atoms relaxed, r²SCAN gives a bulk modulus of 80.5 GPa and a shear modulus of 36.9 GPa."]}, "run_times": {"this_calculation": ["r²SCAN relaxation in a fixed cell for the elastic constants, 9 runs (12 atoms, 294 k-points): from 31 s to 93 s (both of those: 5 steps) on 16 vCPUs (AMD EPYC), summing to 8.2 min.", "r²SCAN0 relaxation in a fixed cell for the elastic constants, 8 runs (12 atoms, 36 k-points): from 28 s (4 steps) to 78 s (5 steps) on 16 vCPUs, summing to 5.5 min.", "r²SCAN single point for the elastic constants, 8 runs (12 atoms, 36 k-points): 18 to 20 s each on 4 vCPUs (AMD EPYC), summing to 2.5 min.", "r²SCAN single point for the elastic constants, 8 runs (12 atoms, 294 k-points): 9 to 26 s each on 16 vCPUs, summing to 2.4 min.", "Together these used 4.5 vCPU-hours."]}}